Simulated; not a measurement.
{"formula": "TlCu2O2(SeO4)2", "space_group": "C2/m", "property": "relaxed structure and formation energy", "method": {"name": "r²SCAN", "program": "our DFT code", "known_error": "On oxides and halides in our tests, it missed measured formation enthalpies by 0.07 eV per atom and volumes by 1% on average. Its competing phases and elements may have used one too. Put on one zero, their energies agreed within 0.13 meV per atom in nine of ten, but about one magnetic run in fifty ended in another state."}, "notes": ["The values with spin–orbit coupling rest on a further run, with no atom moved and the spins started along c. All the others leave it out. In our tests on six compounds, our DFT code and VASP differed by 0.01 eV per atom on average in the coupling's effect on the formation energy.", "The hull is built from a list of measured and predicted phases of these elements, in the same method. Most of those were relaxed by a learned potential and then loosely by DFT, which in a few left the potential's cell as it was.", "In our tests the cohesive energies of 22 transition metals missed by 0.4 eV per atom on average, and a compound carries its elements' errors in proportion.", "Without spin–orbit coupling, which lowers free atoms of Tl, Pb, Bi and Po, the cohesive energy is too high.", "A label such as O1 counts that element's sites, in the structure's order.", "The formation energy is relative to hcp Tl, fcc Cu, trigonal Se and O₂ molecules.", "Our list of phases has no other structure of this formula, so none was compared.", "r²SCAN binds monovalent Cu in oxides too weakly against divalent Cu and the metal, by about 0.1 eV for each Cu atom in our test against measurement. So it makes Cu₂O unstable against CuO and Cu, though the real one is stable.", "Without a U, r²SCAN can turn an insulating oxide or halide with moments into a metal.", "r²SCAN can give a metal moments that are too large, or that the real one lacks, and can choose the wrong order."], "caution": "Some of these results are doubtful; see the notes after them.", "values": {"formation_energy_eV_per_atom": -0.551, "energy_above_hull_meV_per_atom": 143, "cohesive_energy_eV_per_atom": 3.44, "band_gap_eV": 0.0, "states_at_fermi_level_per_eV_per_atom": 0.07, "unenhanced_sommerfeld_coefficient_mJ_per_K2_per_mol_of_atoms": 0.16, "density_g_per_cm3": 4.81, "volume_Å3_per_atom": 14.94, "magnetic_order": "ferromagnetic", "kind_of_order_is_decided_in_this_method": false, "net_moment_μB_per_formula_unit": 1.0, "formation_energy_with_spin_orbit_eV_per_atom": -0.536, "band_gap_with_spin_orbit_eV": 0.0, "states_at_fermi_level_with_spin_orbit_per_eV_per_atom": 0.07, "dimensions_of_bonding": 3, "is_polar": false, "nearest_neighbours_Å": {"Se–O": 1.61, "Cu–O": 1.78, "Tl–O": 2.91}, "neighbours": {"Tl": "12 O at 2.91 to 3.47 Å", "Cu": "6 O (2 at 1.78, 2 at 1.87 and 2 at 2.42 Å)", "Se": "4 O (1 at 1.61, 1 at 1.63 and 2 at 1.69 Å) [SeO₄ tetrahedron, angles 107 to 113°]", "O1": "2 Cu at 1.78 Å (116° apart)", "O2": "1 Se at 1.63 Å, 2 Cu at 2.42 Å and 1 Tl at 3.22 Å", "O3": "1 Se at 1.61 Å and 3 Tl (1 at 3.07 and 2 at 3.47 Å)", "O4": "1 Se at 1.69 Å, 1 Cu at 1.87 Å (Se–O–Cu 123°) and 1 Tl at 2.91 Å"}, "shortest_distances_of_other_pairs_Å": {"Cu–Cu": 3.02, "Tl–Se": 3.73}, "lowest_mixture_of_other_formulas": [{"formula": "CuSeO4", "space_group": "Pnma", "share_of_atoms": 0.533, "formation_energy_eV_per_atom": -0.693, "structure_is_from": "the Materials Project"}, {"formula": "TlSeO4", "space_group": "R-3", "share_of_atoms": 0.267, "formation_energy_eV_per_atom": -0.776, "structure_is_by_analogy": true}, {"formula": "TlCu2O4", "space_group": "I4_1/a", "share_of_atoms": 0.156, "formation_energy_eV_per_atom": -0.745, "structure_is_from": "our own calculations"}, {"formula": "O2", "space_group": "C2/m", "share_of_atoms": 0.044, "formation_energy_eV_per_atom": -0.028, "structure_is_from": "the Materials Project"}], "energy_above_that_mixture_meV_per_atom": 143}, "structure": {"cell": {"a": 9.492, "b": 6.047, "c": 8.81, "beta": 117.59}, "sites": [["Tl", "2a", 0, 0, 0], ["Cu", "4f", 0.25, 0.25, 0.5], ["Se", "4i", 0.4427, 0, 0.2431], ["O", "4i", 0.1808, 0, 0.5487], ["O", "4i", 0.3353, 0, 0.3437], ["O", "4i", 0.3386, 0, 0.0376], ["O", "8j", 0.0592, 0.2717, 0.2964]], "relaxed_in": "r²SCAN", "before_relaxation": {"source": "a calculated one from the Materials Project", "space_group": "C2/m", "cell": {"a": 9.841, "b": 6.283, "c": 8.863, "beta": 120.06}, "sites": [["Tl", "2a", 0, 0, 0], ["Cu", "4f", 0.25, 0.25, 0.5], ["Se", "4i", 0.4374, 0, 0.2314], ["O", "4i", 0.1863, 0, 0.5434], ["O", "4i", 0.3297, 0, 0.3276], ["O", "4i", 0.332, 0, 0.0179], ["O", "8j", 0.0546, 0.2749, 0.2897]]}}, "notes_on_the_results": {"notes": ["DFT reaches this structure both by itself and after a learned potential has taken the relaxation's first steps. No distortion of lower symmetry was looked for, except any that an order of spins or orbitals brings, so the crystal may be unstable against one.", "The states at the Fermi level are averaged over about 0.1 eV. Its bands overlap so little that this average may be what gives it most of them, so they and the Sommerfeld coefficient are only rough.", "Through its 12 O, Tl shares edges with 6 Tl, 4 Cu and 6 Se. Through its 6 O, Cu shares edges with 2 Tl and 2 Cu, and corners with 4 Se. Through its 4 O, Se shares edges with 3 Tl, and corners with 4 Cu.", "The magnetic order is undecided, since the lowest states are too close to rank with confidence.", "Any gap is under 0.05 eV, as the valence and conduction bands touch or nearly do. They are at most 0.01 eV apart.", "With spin–orbit coupling it has no gap, as the valence and conduction bands, of both spins together, touch. Without it there is none, as they touch."]}, "run_times": {"relaxation_and_ground_state": ["Our DFT code, r²SCAN single point, 3 runs (15 atoms): from 17 s to 22 s (both of those: 48 k-points, spin-polarised) on 4 vCPUs (AMD EPYC), summing to 56 s.", "Our DFT code, r²SCAN single point, 13 runs (spin-polarised): from 9 s (15 atoms, 147 k-points, light settings) to 35 s (30 atoms, 72 k-points, light settings) on 16 vCPUs (AMD EPYC), summing to 3.9 min.", "Our DFT code, r²SCAN relaxation, 8 runs (spin-polarised): from 15 s (15 atoms, 63 k-points, 7 steps) to 1.8 min (30 atoms, 240 k-points, 2 steps) on 16 vCPUs (AMD EPYC), summing to 7.5 min.", "Our DFT code, r²SCAN single point (30 atoms, 72 k-points, spin-polarised, light settings): 60 s on 16 vCPUs (AMD EPYC).", "Our DFT code, r²SCAN single point with band energies, 4 runs (15 atoms, 480 k-points, spin-polarised): from 29 s (bands at 24 k-points) to 58 s (bands at 300 k-points) on 16 vCPUs, summing to 2.8 min.", "Our DFT code, r²SCAN single point with density of states (15 atoms, 75 k-points, 600-point k-mesh for the density of states, spin-polarised): 34 s on 16 vCPUs (AMD EPYC).", "Our DFT code, r²SCAN+SOC single point with density of states (15 atoms, 75 k-points, 600-point k-mesh for the density of states): 3.4 min on 16 vCPUs (AMD EPYC).", "Our DFT code, r²SCAN+SOC single point with band energies (15 atoms, 75 k-points, bands at 20 k-points): 72 s on 16 vCPUs (AMD EPYC).", "Together these used 5.5 vCPU-hours."]}}